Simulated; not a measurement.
{"formula": "SbAs3", "space_group": "R-3m", "property": "electric field gradients and quadrupole couplings", "method": {"name": "r²SCAN+rVV10", "program": "dft", "known_error": "In our tests on 74 crystals, 83 quadrupole couplings of various elements lay typically 10% from the measured ones, and within 25% four times in five, though small ones can be far off."}, "notes": ["The gradients are for atoms at rest. Vzz is the tensor's principal value of largest size. A coupling is the size of eQVzz/h, for the isotope's tabulated quadrupole moment Q (Stone, IAEA, INDC(NDS)-0833, 2021).", "Spin–orbit coupling is left out, which can move the gradients at and beside Sb. In our tests it moved some heavy elements' by next to nothing, and Bi's in Bi₂Se₃ by over half."], "caution": "Some of these results are doubtful; see the notes after them.", "values": {"sites": {"Sb": {"Vzz_1e21_V_per_m2": -3.99, "asymmetry": 0.0, "isotope": "121Sb", "quadrupole_coupling_size_MHz": 52.4, "highest_NQR_line_MHz": 15.7}, "As": {"Vzz_1e21_V_per_m2": -6.42, "asymmetry": 0.8, "Vzz_axis": "along c", "isotope": "75As", "quadrupole_coupling_size_MHz": 48.2, "highest_NQR_line_MHz": 26.6}}}, "structure": {"cell": {"a": 7.754, "c": 11.316}, "sites": [["Sb", "6c", 0, 0, 0.2434], ["As", "18h", 0.1624, 0.8376, 0.554]], "relaxed_in": "r²SCAN+rVV10", "starting_structure": "a calculated one from the Alexandria database"}, "ground_state": {"method": "r²SCAN+rVV10", "program": "dft", "energy_above_hull_meV_per_atom": 15, "magnetic_order": "none"}, "notes_on_the_results": {"notes": ["By Löwdin's projections, As's p orbital along the axis of Vzz holds 1.19 electrons, and the two across it 1.04 each on average. These counts move charge from anions to cations, so they compare only between sites with like neighbours, and to about 0.03 electron. In our tests an imbalance of under 0.2 electron followed the gradient poorly.", "At Sb, a coarser mesh of k-points may change the gradient by up to a quarter, or by 0.04 × 10²¹ V/m² where it is small.", "Where the asymmetry is near 1, Vzz's sign and axis say little."]}, "run_times": {"this_property": ["r²SCAN+rVV10 single point with electric field gradients, 2 runs (8 atoms): 12 s (896 k-points) and 14 s (2,592 k-points) on 16 vCPUs (AMD EPYC).", "r²SCAN+rVV10 single point (8 atoms, 500 k-points): 27 s on 4 vCPUs (AMD EPYC).", "Together these used 8.7 vCPU-minutes."]}}